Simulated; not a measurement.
{"formula": "GdAg2InO4", "space_group": "P-3m1", "property": "electric field gradients and quadrupole couplings", "method": {"name": "r²SCAN", "program": "dft", "known_error": "In our tests on 74 crystals, none a known magnet or with a U, 83 quadrupole couplings lay typically 10% from the measured ones, but small ones can be far off, and in four salts with nearly degenerate d orbitals Fe's Mössbauer splittings were mostly 1.6 to 3 times too large."}, "notes": ["The gradients are for atoms at rest. Vzz is the tensor's principal value of largest size. A coupling is the size of eQVzz/h, for the isotope's tabulated quadrupole moment Q (Stone, IAEA, INDC(NDS)-0833, 2021). A site's number counts its element's sites in the structure's order.", "Spin–orbit coupling is left out, which can move the gradients at and beside Gd and In. In our tests it moved some heavy elements' by next to nothing, and Bi's in Bi₂Se₃ by over half.", "The gradient at Gd is less sure than the known error says: in our tests on three metals, Gd's was 0.4 to 1.6 times the measured one.", "The gradients are those of the magnetic state, whose order, uneven filling of the orbitals or slight distortion can give a site a gradient or an asymmetry that the structure's symmetry forbids. Where it makes a site's atoms differ, the largest is given. An NQR line leaves out the hyperfine field of that order, which would split it.", "The remaining notes are on the crystal's structure and ground state.", "The gap of an oxide of Zn, Cd, In or tetravalent Sn in r²SCAN is often half the real one.", "r²SCAN can choose the wrong magnetic order, or give one to a crystal that really has none."], "values": {"sites": {"Ag": {"Vzz_1e21_V_per_m2": -20.2, "asymmetry": 0.0}, "Gd": {"Vzz_1e21_V_per_m2": 16.3, "asymmetry": 0.0, "isotope": "155Gd", "quadrupole_coupling_size_MHz": 501, "highest_NQR_line_MHz": 250}, "In": {"Vzz_1e21_V_per_m2": 10.5, "asymmetry": 0.0, "Vzz_axis": "along c", "isotope": "115In", "quadrupole_coupling_size_MHz": 196, "highest_NQR_line_MHz": 32.7}, "O1": {"Vzz_1e21_V_per_m2": 6.36, "asymmetry": 0.0, "isotope": "17O", "quadrupole_coupling_size_MHz": 3.94, "highest_NQR_line_MHz": 1.18}, "O2": {"Vzz_1e21_V_per_m2": 1.45, "asymmetry": 0.0, "isotope": "17O", "quadrupole_coupling_size_MHz": 0.9, "highest_NQR_line_MHz": 0.27}}}, "structure": {"cell": {"a": 3.438, "c": 12.526}, "sites": [["Ag", "2d", "1/3", "2/3", 0.2541], ["Gd", "1a", 0, 0, 0], ["In", "1b", 0, 0, 0.5], ["O", "2d", "1/3", "2/3", 0.0896], ["O", "2d", "1/3", "2/3", 0.42]], "relaxed_in": "r²SCAN", "starting_structure": "a calculated one from the Open Quantum Materials Database"}, "ground_state": {"method": "r²SCAN", "program": "dft", "energy_above_hull_meV_per_atom": 37, "magnetic_order": "antiferromagnetic"}, "notes_on_the_results": {"notes": ["By Löwdin's projections, In's p orbital along the axis of Vzz holds 0.41 electrons, and the two across it 0.39 each on average. These counts move charge from anions to cations, so they compare only between sites with like neighbours, and to about 0.03 electron. In our tests an imbalance of under 0.2 electron followed the gradient poorly."]}, "run_times": {"this_property": ["r²SCAN single point with electric field gradients (16 atoms, 288 k-points, spin-polarised): 85 s on 16 vCPUs (Intel Xeon).", "r²SCAN single point (16 atoms, 288 k-points, spin-polarised): 95 s on 16 vCPUs (Intel Xeon).", "Together these used 48 vCPU-minutes."]}}